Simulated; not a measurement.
{"formula": "K3YPu2Te6", "space_group": "C2/m", "property": "Bader charges", "method": {"name": "r²SCAN+rVV10, with Bader's analysis of the density", "program": "our DFT code", "known_error": "In our tests on over 100 crystals, our DFT code's and VASP's mean charges of an element differed by 0.01 e in the median, and by about 0.3 e at most, in perchlorates, where our DFT code's match a calculation with all the electrons."}, "notes": ["A Bader charge is not an oxidation state: in a salt it's usually smaller, and in an alloy it also counts how the atoms share the space.", "Our own script averages the atoms' charges, and gives any maximum of the density on a bond between two like atoms of a non-metal or metalloid to those atoms.", "The values leave out spin–orbit coupling.", "The remaining notes are on the crystal's structure and ground state.", "A partly filled 5f shell has several states in r²SCAN, and a calculation can end in one that is up to 0.1 eV per atom above the lowest, with another gap and another ranking of the magnetic orders.", "Spin–orbit coupling, which is left out, splits the 5f bands of plutonium, and may change the band gap markedly.", "With moments on an open 5f shell, the gap in r²SCAN+rVV10 was typically one to two thirds of HSE06's in our tests, both without spin–orbit coupling, which may narrow them.", "r²SCAN+rVV10 can choose the wrong magnetic order, or give one to a crystal that really has none."], "caution": "The crystal's structure or ground state is in some doubt; see the notes after the results.", "values": {"mean_charges_e": {"K": 0.79, "Y": 1.88, "Pu": 1.62, "Te": -1.25}, "mean_basin_volumes_Å3": {"K": 22.3, "Y": 16.7, "Pu": 23.5, "Te": 50.3}}, "structure": {"cell": {"a": 7.874, "b": 13.635, "c": 8.472, "beta": 108.01}, "sites": [["K", "2a", 0, 0, 0], ["K", "4g", 0, 0.3317, 0], ["Y", "2d", 0, 0.5, 0.5], ["Pu", "4h", 0, 0.1664, 0.5], ["Te", "4i", 0.2432, 0, 0.7139], ["Te", "8j", 0.2353, 0.3358, 0.7134]], "relaxed_in": "r²SCAN+rVV10", "starting_structure": "a calculated one from the Alexandria database"}, "ground_state": {"method": "r²SCAN+rVV10", "program": "our DFT code", "energy_above_hull_meV_per_atom": 0, "magnetic_order": "antiferromagnetic"}, "notes_on_the_results": {"notes": ["The remaining notes are on the crystal's structure and ground state.", "The ground state's moments on plutonium are the spins alone, without the orbital moments that spin–orbit coupling brings. The real moments on plutonium, and their order, may be quite different, or they may vanish."]}, "run_times": {"this_property": ["Our DFT code, r²SCAN+rVV10 single point with Bader charges (48 atoms, 36 k-points, spin-polarised): 25 min on 16 vCPUs (Intel Xeon)."]}}